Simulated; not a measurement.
{"material": "amorphous Si₆₃Al₂₁Y₁₀B₆ oxynitride with 46% N", "family": "silicate glasses and oxynitrides", "design": {"base": "Si", "second": "Y", "second_percent": 10, "third": "B", "third_percent": 6, "fourth": "Al", "fourth_percent": 21, "nitrogen": 46}, "nominal_atomic_percent": {"Al": 8.48, "B": 2.42, "N": 27.42, "O": 32.19, "Si": 25.45, "Y": 4.04}, "method": "The learned potential PET-MAD-S 1.6 cooled 6 melts of about 100 atoms (starting temperature 3700 to 4400 K) at 100 to 120 K/ps, with its pressure corrected to DFT's, to 45% of their starting temperature, and then to 300 K in a few ps. r²SCAN+rVV10 then relaxed each glass's atoms and volume at 0 K. Springs kept the hot anions from pairing. So fast a quench leaves more disorder than a real glass has, and the composition may really crystallise or unmix. VASP then calculated the cells in r²SCAN+rVV10 at one k-point, without spin. A cell counts as relaxed if no force is over 0.15 eV/Å. A learned potential proposes how the ions follow a strain or a field, and directions in which it slides are pinned. That can leave one cell's modulus a fifth too high. The moduli are Voigt's averages, an upper bound. Neighbours are counted within 1.32 times the cation's usual distance to its three nearest anions, and their means are over the cations. The mean bond length averages each kind of bond's median. The formation energy is from the elements' crystals and molecules, whose runs had their own cutoff and k-meshes, with no correction. The electrons' responses are plain r²SCAN's. The spectrum is of independent electrons on a finer mesh, with the empty bands raised by HSE06's shift. Tauc's line is fitted where α is 30,000 to 200,000 per cm, and no gap is given where it ends well below the cells' lowest transitions. The index is at 633 nm, from ε∞ in a finite field, with that spectrum's dispersion.", "check_against_measurements": {"summary": "Against measurements on dense films and bulk glasses of oxides and oxynitrides, this method's mean error, and its root-mean-square error in a change, were: density 1% low and 5% (45 cases); Young's modulus 18% low and 21% (29 cases); index 1% high and 3% (34 cases); dielectric constant κ 3% low and 37% (76 cases); Tauc gap 13% low and 23% (31 cases, and 1 with no value). Over amorphous materials of all sorts, they were 1% high and 2% for 50 bond lengths, and 1% high and 13% for 53 coordination numbers. No formation energy or thermal conductivity was compared.", "properties": {"density": {"bar": "met", "least_change_taken_as_resolved": "12%"}, "Young's modulus": {"bar": "missed, with an error in a change of 21% (23% among films), against a bar of 11% and 64% for predicting no change", "least_change_taken_as_resolved": "26%"}, "refractive index": {"bar": "missed, with an error in a change of 4.1% among films, against a bar of 3.5% and 19% for predicting no change", "least_change_taken_as_resolved": "7%"}, "dielectric constant κ": {"bar": "missed, with an error in a change of 37% (45% among films), against a bar of 15% and 90% for predicting no change", "least_change_taken_as_resolved": "45%"}, "Tauc gap": {"bar": "missed, with an error in a change of 23%, against a bar of 9% and 39% for predicting no change", "least_change_taken_as_resolved": "26%"}, "mean bond length": {"bar": "missed, with an error in a change of 2.7% among films, against a bar of 2% and 22% for predicting no change", "least_change_taken_as_resolved": "4%"}, "mean coordination number": {"bar": "missed, with an error in a change of 13% (15% among films), against a bar of 10% and 69% for predicting no change", "least_change_taken_as_resolved": "17%"}}}, "caution": "Some of these results are doubtful; see the notes after them.", "density_g_per_cm3": {"mean": 3.044, "standard_error": 0.069, "cells": 6}, "youngs_modulus_gpa": {"mean": 145.786, "standard_error": 7.003, "cells": 6}, "refractive_index": {"mean": 1.787, "standard_error": 0.013, "cells": 4}, "static_dielectric_constant": {"mean": 7.512, "standard_error": 0.25, "cells": 4}, "tauc_gap_ev": {"mean": 4.901, "standard_error": 0.083, "cells": 4}, "mean_coordination": {"mean": 4.248, "standard_error": 0.055, "cells": 6}, "mean_bond_length_angstrom": {"mean": 1.818, "standard_error": 0.009, "cells": 6}, "formation_energy_ev_per_atom": {"mean": -2.135, "standard_error": 0.004, "cells": 6}, "reuss_lower_bound_on_youngs_modulus_gpa": 139.821, "neighbours": {"Al": {"N": {"number": 2.078, "median_distance_angstrom": 1.887}, "O": {"number": 2.216, "median_distance_angstrom": 1.814}}, "B": {"N": {"number": 1.867, "median_distance_angstrom": 1.454}, "O": {"number": 0.867, "median_distance_angstrom": 1.373}}, "N": {"Al": {"number": 0.646, "median_distance_angstrom": 1.887}, "B": {"number": 0.171, "median_distance_angstrom": 1.454}, "Si": {"number": 2.085, "median_distance_angstrom": 1.723}, "Y": {"number": 0.366, "median_distance_angstrom": 2.42}}, "O": {"Al": {"number": 0.585, "median_distance_angstrom": 1.814}, "B": {"number": 0.067, "median_distance_angstrom": 1.373}, "Si": {"number": 1.404, "median_distance_angstrom": 1.646}, "Y": {"number": 0.492, "median_distance_angstrom": 2.362}}, "Si": {"N": {"number": 2.25, "median_distance_angstrom": 1.723}, "O": {"number": 1.783, "median_distance_angstrom": 1.646}}, "Y": {"N": {"number": 2.5, "median_distance_angstrom": 2.42}, "O": {"number": 3.958, "median_distance_angstrom": 2.362}}}, "spectrum": {"note": "Near and below the gap it includes the defect states that so fast a quench leaves.", "photon_energy_ev": [3.9, 4.4, 4.9, 5.4, 5.9, 6.4, 6.9, 7.4, 7.9], "epsilon_2": [0.001, 0.009, 0.043, 0.15, 0.307, 0.604, 1.0, 1.438, 2.007]}, "notes_on_the_results": {"known_limit": "Over the 6 cells of amorphous Si₆₃Al₂₁Y₁₀B₆ oxynitride with 46% N, 4 of the 15 B atoms have only two neighbours. The learned potential's fast quench often leaves such atoms, so boron's coordination here, and the properties that depend on it, needn't be a real glass's.", "remarks": ["HSE06's highest filled and lowest empty levels at Γ, which may be a defect's, lie 3.86, 4.48, 4.10, 4.34 eV apart in the cells. It puts the six levels on each side of the gap 0.99 eV further apart, on average, than r²SCAN does.", "Tauc's line is fitted to the cells' mean r²SCAN spectrum of independent electrons, raised by that much, where α is 30,000 to 200,000 cm⁻¹. α first reaches 10,000 cm⁻¹ at 5.15 eV and 100,000 cm⁻¹ at 6.50 eV.", "The cells' own indices are 1.764, 1.777, 1.825, 1.780, and those cells' mean density is 2.946 g/cm³."]}, "run_times": ["melt and quench on the learned potential PET-MAD-S 1.6 (with VASP's single points, to correct its pressure), 6 runs (99 to 104 atoms): 4,970 to 6,312 s each on 4 vCPUs (AMD EPYC).", "r²SCAN+rVV10 relaxation in VASP, 6 runs (99 to 104 atoms): 220 to 510 s each on 16 vCPUs (AMD EPYC, Intel Xeon).", "r²SCAN response to a field in VASP, 4 runs (99 to 104 atoms): 779 to 1,923 s each on 16 vCPUs (AMD EPYC, Intel Xeon).", "r²SCAN+rVV10 force constants in VASP, 4 runs (99 to 104 atoms): 449 to 936 s each on 16 vCPUs (AMD EPYC).", "r²SCAN+rVV10 elastic constants in VASP, 6 runs (99 to 104 atoms): 577 to 1,090 s each on 16 vCPUs (AMD EPYC, Intel Xeon).", "HSE06 levels in VASP, 4 runs (99 to 104 atoms): 141 to 313 s each on 16 vCPUs (AMD EPYC).", "r²SCAN optical spectrum in VASP, 4 runs (99 to 104 atoms): 543 to 1,032 s each on 16 vCPUs (AMD EPYC)."]}